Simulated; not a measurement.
{"reaction": "P(tBu)3 → P(tBu)2 + tBu", "what": "Loss of tBu from tris(tert-butyl)phosphine as a radical, in the gas", "ligands": {"tBu": "tert-butyl"}, "about": "Each species is calculated as one uncharged molecule in vacuum, in its lowest form found, whatever its form in a real solid, liquid or vapour. Molecules are chosen to fill series, and some have never been made.", "series": ["Loss of tBu from M(tBu)3 as a radical, in the gas", "Loss of X from PX3 as a radical, in the gas", "Loss of tBu from P(tBu)Z2 as a radical, in the gas"], "method": {"program": "The DFT code, in Gaussian basis sets, with all electrons and scalar relativity (X2C).", "structures": "Shapes, conformers and spins were searched with the learned potential OrbMol-v2. The lowest few of each spin were then relaxed in PBE0-D3(BJ), which also gave the harmonic vibrations. That used x2c-TZVPPall on C and H, and the energies' basis on other atoms.", "energies": "Single points on those structures, each with a search for lower electronic states, in x2c-TZVPPall (quadruple zeta from K on) with added diffuse functions, and with no counterpoise correction. Open shells are unrestricted, and so is a singlet where that lowers it. Each species has the spin that is lowest in ωB97M-V, which is the main method. ωB97M(2) is a double hybrid.", "CCSD(T)": "On restricted Hartree–Fock orbitals, in x2c-TZVPPall, plus MP2's change on going to x2c-QZVPPall with added diffuse functions. Hf to Hg instead have cc-pwCVTZ-PP and cc-pwCVQZ-PP, with core potentials. The valence is correlated, with any shells just under it, and the rest is frozen. It isn't extrapolated to a complete basis.", "thermal_terms": "An ideal gas at 1 bar, of rigid rotors with PBE0-D3(BJ)'s unscaled harmonic vibrations. The entropy of modes under about 100 cm⁻¹ is damped by Grimme's formula. Only one conformer counts, so entropies and free energies of floppy molecules are rough. All the methods share these terms, and the spin–orbit shift.", "charges_and_bond_orders": "Intrinsic charges and spin populations come from the DFT code's own form of intrinsic atomic orbitals, and bond orders are Wiberg–Mayer indices in similar orbitals.", "spin_orbit_coupling": "Only degenerate radicals' first-order lowering is counted, from their PBE0 orbitals, or for a free atom from the DFT code's built-in PBE atom."}, "check_against_measurements": "On 36 measured main-group bond enthalpies (nearly all to H, halogens or alkyls, and none of them to Ga or In), ωB97M-V is off by a mean of 10 kJ/mol (3.1%), and passes the marks that were set beforehand. Its changes between like molecules are 18% off, and 40 of the 40 clear ones have the right sign. The other methods' mean errors are PBE0-D3(BJ) 4.7% on 39, r²SCAN-D4 5.4% on 39, ωB97M(2) 3.3%, CCSD(T) 3.3% on 38. Cases that the two ωB97M functionals were probably fitted to don't count for those.", "check_of_the_search": "Of 139 random reactions that were searched again, with 2.5 times the effort and other random starts, 0 of 263 species and 2 of 32 saddles came out over 4 kJ/mol lower. The largest fall in a barrier was 41 kJ/mol (13%). The reaction enthalpies moved by a mean of 0.1 kJ/mol (0.04%). That leaves out 1 whose repeat hadn't ended.", "products_less_reactants": {"enthalpy_at_298_K_kJ_per_mol": {"ωB97M-V": 229.6, "PBE0-D3(BJ)": 205.6, "r²SCAN-D4": 185.2, "ωB97M(2)": 234.6, "CCSD(T)": 231.1}, "agreement": "The 5 values agree on its sign. They span 49 kJ/mol, or 22% of ωB97M-V's.", "its_parts_kJ_per_mol": {"ωB97M-V electronic energy": 246.8, "spin–orbit shift": 0.0, "PBE0-D3(BJ) zero-point energy": -23.1, "heating to 298 K": 5.9}, "PBE0-D3(BJ)_entropy_at_298_K_J_per_mol_K": 238, "ωB97M-V_Gibbs_energy_at_1_bar_kJ_per_mol": {"298 K": 159, "500 K": 112, "700 K": 66}, "D3(BJ)_dispersion's_part_of_PBE0's_value_kJ_per_mol": 34.7}, "the_broken_bond_in_PBE0-D3(BJ)": {"ligand": "tBu", "distances_Å": {"P–C": 1.91}, "bond_order": 0.92, "relaxed_force_constant_N_per_m": 208, "ligand's_intrinsic_charge_e": -0.14, "ligand's_Bader_charge_e": -0.37, "electronic_energy_to_part_the_unrelaxed_fragments_kJ_per_mol": 293, "their_relaxation_afterwards_kJ_per_mol": {"the rest": -18, "the ligand": -53}}, "ceilings_on_the_rate": {"method": "A rough ceiling, as no path was searched: the equilibrium constant, times the rate at which the two products would rejoin if every collision of hard spheres 5 Å across did so, and at most kT/h. A barrier to rejoining, a change of spin or the need to line up makes the real rate lower, perhaps by powers of ten. It's the forward rate alone, in the high-pressure limit, so a small molecule at a reactor's pressure can be far slower, and a surface far faster. The rates aren't checked against measurements, and an error of 10 kJ/mol changes one 8-fold at 300 °C. The methods share their entropies, whose error can be tenfold too, and isn't in the spread.", "200 °C": {"log10_of_the_rate_per_s": {"ωB97M-V": -3.2, "PBE0-D3(BJ)": -0.6, "r²SCAN-D4": 1.7, "ωB97M(2)": -3.8, "CCSD(T)": -3.4}, "spread_across_methods_in_powers_of_ten": 5.5, "in_ωB97M-V": {"set_by": "the products' parting", "ΔH_kJ_per_mol": 229, "log10_of_the_prefactor_of_exp(−ΔH/RT)_per_s": 22.0}}, "300 °C": {"log10_of_the_rate_per_s": {"ωB97M-V": 1.1, "PBE0-D3(BJ)": 3.3, "r²SCAN-D4": 5.1, "ωB97M(2)": 0.6, "CCSD(T)": 0.9}, "spread_across_methods_in_powers_of_ten": 4.5, "in_ωB97M-V": {"set_by": "the products' parting", "ΔH_kJ_per_mol": 228, "log10_of_the_prefactor_of_exp(−ΔH/RT)_per_s": 21.9}}, "400 °C": {"log10_of_the_rate_per_s": {"ωB97M-V": 4.1, "PBE0-D3(BJ)": 6.0, "r²SCAN-D4": 7.6, "ωB97M(2)": 3.7, "CCSD(T)": 4.0}, "spread_across_methods_in_powers_of_ten": 3.8, "in_ωB97M-V": {"set_by": "the products' parting", "ΔH_kJ_per_mol": 227, "log10_of_the_prefactor_of_exp(−ΔH/RT)_per_s": 21.7}}}, "species": [{"species": "P(tBu)3", "name": "tris(tert-butyl)phosphine", "formula": "C12H27P", "spin": "singlet", "starts_relaxed": {"by the learned potential": 32, "by DFT, until clearly higher": 1}, "in_PBE0-D3(BJ)": {"bonds_to_the_centre": [{"ligand": "tBu", "count": 3, "distances_Å": {"P–C": 1.91}, "bond_order": 0.92, "relaxed_force_constant_N_per_m": 208, "ligand's_intrinsic_charge_e": -0.14}], "angles_degrees": {"C–P–C": [107]}, "centre's_charge_e": {"intrinsic": 0.41, "Bader": 1.1}, "dipole_moment_D": 1.17, "highest_filled_level_eV": -5.85, "orbital_gap_eV": 5.64, "zero_point_energy_kJ_per_mol": 969.5, "entropy_at_298_K_J_per_mol_K": 523, "strongest_harmonic_infrared_bands_[cm⁻¹,km/mol]": [[1199, 49], [3039, 366], [3110, 116], [3117, 86], [3151, 56]], "atoms_Å": "P 0.000 0.000 0.000; C -1.231 2.028 1.751; C -1.440 0.690 1.048; C -2.686 0.798 0.167; C -1.781 -0.383 2.091; H -0.994 2.830 1.053; H -2.152 2.307 2.274; H -0.439 1.986 2.497; H -2.876 -0.128 -0.378; H -3.549 0.985 0.813; H -2.633 1.618 -0.546; H -2.701 -0.091 2.609; H -1.010 -0.514 2.844; H -1.954 -1.349 1.613; C -0.118 2.543 -1.487; C 0.083 1.035 -1.603; C -0.969 0.455 -2.559; C 1.426 0.780 -2.288; H 0.611 3.009 -0.825; H -0.004 2.998 -2.477; H -1.113 2.804 -1.129; H -0.837 -0.622 -2.674; H -1.991 0.636 -2.238; H -0.846 0.920 -3.542; H 1.383 1.199 -3.298; H 2.262 1.254 -1.778; H 1.634 -0.287 -2.383; C 2.141 1.755 1.015; C 1.614 0.323 0.969; C 2.685 -0.593 0.363; C 1.436 -0.170 2.406; H 1.421 2.448 1.447; H 2.418 2.128 0.030; H 3.043 1.785 1.635; H 2.341 -1.628 0.334; H 3.582 -0.550 0.989; H 2.977 -0.308 -0.644; H 2.417 -0.182 2.891; H 1.041 -1.187 2.437; H 0.790 0.473 3.000"}}, {"species": "P(tBu)2", "name": "bis(tert-butyl)phosphorus", "formula": "C8H18P", "spin": "doublet", "⟨S²⟩_in_ωB97M-V": 0.753, "starts_relaxed": {"by the learned potential": 32, "by DFT, until clearly higher": 1}, "in_PBE0-D3(BJ)": {"bonds_to_the_centre": [{"ligand": "tBu", "count": 2, "distances_Å": {"P–C": 1.88}, "bond_order": 0.94, "relaxed_force_constant_N_per_m": 231, "ligand's_intrinsic_charge_e": -0.13}], "angles_degrees": {"C–P–C": [110]}, "centre's_charge_e": {"intrinsic": 0.27, "Bader": 0.83}, "centre's_intrinsic_spin_population": 0.98, "dipole_moment_D": 1.45, "highest_filled_level_eV": -5.93, "orbital_gap_eV": 3.79, "zero_point_energy_kJ_per_mol": 640.4, "entropy_at_298_K_J_per_mol_K": 447, "strongest_harmonic_infrared_bands_[cm⁻¹,km/mol]": [[1389, 38], [1506, 35], [3031, 211], [3104, 133], [3146, 39]], "atoms_Å": "P 0.000 0.000 0.000; C -1.714 -1.761 -1.095; C -0.222 -1.430 -1.200; C 0.577 -2.648 -0.736; C 0.105 -1.104 -2.652; H -1.943 -2.635 -1.713; H -2.333 -0.930 -1.439; H -2.001 -1.989 -0.067; H 1.651 -2.494 -0.822; H 0.312 -3.515 -1.351; H 0.352 -2.896 0.304; H -0.181 -1.949 -3.288; H 1.169 -0.926 -2.807; H -0.443 -0.227 -3.001; C 1.860 1.701 0.940; C 1.641 0.860 -0.321; C 2.831 -0.075 -0.498; C 1.525 1.804 -1.518; H 1.974 1.072 1.825; H 1.023 2.380 1.118; H 2.767 2.304 0.830; H 2.924 -0.770 0.339; H 3.753 0.514 -0.543; H 2.769 -0.655 -1.418; H 1.406 1.267 -2.458; H 0.677 2.483 -1.406; H 2.432 2.413 -1.592"}}, {"species": "tBu", "name": "tert-butyl radical", "formula": "C4H9", "smiles": "C[C](C)C", "spin": "doublet", "⟨S²⟩_in_ωB97M-V": 0.754}], "run_times": ["search over shapes, conformers and spins, with the learned potential OrbMol-v2, 3 runs (13 to 40 atoms): 9 to 206 s each on 4 vCPUs (AMD EPYC).", "PBE0-D3(BJ) relaxations and vibrations, in the DFT code (40 atoms): 378 s on 16 vCPUs (Intel Xeon).", "single points in four functionals, with PBE0's charges and bond orders, in the DFT code (40 atoms): 216 s on 16 vCPUs (AMD EPYC).", "PBE0-D3(BJ) relaxations and vibrations, in the DFT code (27 atoms): 308 s on 8 vCPUs (AMD EPYC).", "single points in four functionals, with PBE0's charges and bond orders, in the DFT code (27 atoms): 277 s on 8 vCPUs (AMD EPYC).", "PBE0-D3(BJ) relaxations and vibrations, in the DFT code (13 atoms): 42 s on 4 vCPUs (AMD EPYC).", "single points in four functionals, with PBE0's charges and bond orders, in the DFT code (13 atoms): 39 s on 4 vCPUs (AMD EPYC).", "CCSD(T) in a triple-zeta basis, and MP2 in a quadruple-zeta one, in the DFT code, 2 runs (27 to 40 atoms): 98 to 110 s each on one H200.", "CCSD(T) in a triple-zeta basis, and MP2 in a quadruple-zeta one, in the DFT code (13 atoms): 83 s on 8 vCPUs (AMD EPYC).", "PBE0-D3(BJ) single points of the two unrelaxed fragments, in the DFT code (27 atoms): 17 s on 8 vCPUs (AMD EPYC)."]}